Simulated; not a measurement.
{"formula": "Rb2TeS2", "space_group": "Cmc2_1", "property": "electric field gradients and quadrupole couplings", "method": {"name": "r²SCAN+rVV10", "program": "dft", "known_error": "In our tests on 74 crystals, 83 quadrupole couplings of various elements lay typically 10% from the measured ones, and within 25% four times in five, though small ones can be far off."}, "notes": ["The gradients are for atoms at rest. Vzz is the tensor's principal value of largest size. A coupling is the size of eQVzz/h, for the isotope's tabulated quadrupole moment Q (Stone, IAEA, INDC(NDS)-0833, 2021). A site's number counts its element's sites in the structure's order.", "Spin–orbit coupling is left out, which can move the gradients at and beside Te. In our tests it moved some heavy elements' by next to nothing, and Bi's in Bi₂Se₃ by over half.", "The remaining notes are on the crystal's structure and ground state.", "The gap in r²SCAN+rVV10 is typically 20 to 30% too narrow, by our tests."], "caution": "Some of these results are doubtful; see the notes after them.", "structure": {"cell": {"a": 7.621, "b": 10.672, "c": 7.789}, "sites": [["Rb", "4a", 0, 0.0713, 0], ["Rb", "4a", 0, 0.3945, 0.1932], ["Te", "4a", 0, 0.2801, 0.6434], ["S", "8b", 0.2405, 0.3402, 0.8309]], "relaxed_in": "r²SCAN+rVV10", "starting_structure": "a calculated one, made by putting other elements into a structure from the Materials Project or the Crystallography Open Database and relaxing it with the learned potential PET-OMat"}, "values": {"sites": {"Rb1": {"Vzz_1e21_V_per_m2": -1.61, "asymmetry": 0.81, "Vzz_axis": "at 36° to its shortest bond (to S)", "isotope": "87Rb", "quadrupole_coupling_size_MHz": 5.21, "highest_NQR_line_MHz": 2.87}, "Rb2": {"Vzz_1e21_V_per_m2": -2.06, "asymmetry": 0.56, "Vzz_axis": "at 43° to its shortest bond (to S)", "isotope": "87Rb", "quadrupole_coupling_size_MHz": 6.66, "highest_NQR_line_MHz": 3.5}, "Te": {"Vzz_1e21_V_per_m2": -98.0, "asymmetry": 0.28}, "S": {"Vzz_1e21_V_per_m2": 21.0, "asymmetry": 0.04, "isotope": "33S", "quadrupole_coupling_size_MHz": 35.3, "highest_NQR_line_MHz": 17.6}}}, "ground_state": {"method": "r²SCAN+rVV10", "program": "dft", "energy_above_hull_meV_per_atom": 0, "magnetic_order": "none"}, "notes_on_the_results": {"notes": ["Where the asymmetry is near 1, Vzz's sign and axis say little."]}, "run_times": {"this_property": ["r²SCAN+rVV10 single point with electric field gradients (10 atoms, 128 k-points): 37 s on 4 vCPUs (Intel Xeon)."]}}